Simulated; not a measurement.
{"material": "Im-3m Ir₃Ge₇(100) on Fm-3m Au(100)", "family": "joints between two conductors", "design": {"substrate": "Au", "film": "Ir3Ge7", "fit": 1}, "method": "One abrupt interface between two stoichiometric slabs in vacuum, at 0 K, with the film strained to the substrate. Indices are on the axes of each space group's standard setting. Each crystal was relaxed beforehand in r²SCAN+rVV10 in VASP. The learned potential PET-MAD ranked its faces and endings, and with D3 chose the arrangement, and but for magnetic metals and some other magnets set the film's thinning and inner displacements and each slab's far face, which DFT holds as they are. r²SCAN+rVV10 in our DFT code (PAW, 480 eV, dipole correction) relaxed up to 6 Å on each side of the interface, and the same atoms of each slab alone, for up to three pairs of endings. The values are those of the pair with the highest work of separation less the cost of its two cuts, which is the potential's less what the bare slabs gain in DFT.", "check_against_measurements": {"summary": "The works were compared with published values for 30 pairs. The 6 pairs of solid elements, whose values rest on estimated surface energies, were 0.27 J/m² off (root mean square), but the 24 of a metal on a carbide, nitride or boride, mostly measured as liquid drops and then raised by 28% (the median by which the solid metals' calculated surface energies exceed their liquids' measured surface tensions), were 1.3 J/m² too high on average, and their differences hardly beat predicting none (1.15 against 1.26 J/m²). The work functions of 41 faces, nearly all of elements, were 0.31 eV off, and 0.11 eV too low on average. Works between other compounds, and the distance, are unchecked. About a fifth of the library was added after this comparison: most of its magnets, ordered alloys and semimetals, every crystal of over 24 atoms, and those with Pr, Nd or a noble gas.", "properties": {"work of separation": {"bar": "missed, with an error in a change of 1.18 J/m², against a bar of 0.45 and 1.44 for predicting no change", "least_change_taken_as_resolved": "1.45 J/m²"}, "contact potential": {"bar": "missed, with an error in a change of 0.41 eV, against a bar of 0.30 and 0.82 for predicting no change", "least_change_taken_as_resolved": "0.45 eV"}}}, "warnings": ["Nothing tests how far the two crystals would react in time, or whether this interface could be grown. Other faces, endings or oxygen contents can give very different values."], "substrate": {"formula": "Au", "space_group": "Fm-3m", "lattice_lengths_A": [4.112, 4.112, 4.112], "face": "(100)", "cells_in_the_ending": 1, "outer_planes_before_relaxing": "Au, Au at 2.1 Å", "bare_work_function_eV": 5.13}, "film": {"formula": "Ir3Ge7", "space_group": "Im-3m", "lattice_lengths_A": [8.674, 8.674, 8.674], "face": "(100)", "cells_in_the_ending": 1, "outer_planes_before_relaxing": "IrGe₄, Ir₄Ge₄ at 1.5 Å, IrGe₄ at 2.9 Å", "on_the_relaxed_bare_face": "each element's outermost atom lies at a depth of 0.0 Å for Ge and 0.5 Å for Ir", "note": "The lattice lengths are the unstrained crystal's, and the bare levels the strained film's.", "bare_work_function_eV": 4.69}, "fit": "1 cell of Ir₃Ge₇(100) on 9 of Au(100), with [010] along [011], in 76.1 Å² and 114 atoms; the film is strained by +0.5% and +0.5% in the plane and −0.2% along its normal", "values": {"work_of_separation_J_per_m2": 2.2, "shortest_distance_across_A": 2.6, "contact_potential_eV": -0.44}, "standard_errors": {"work_of_separation_J_per_m2": 0.1, "contact_potential_eV": 0.06, "shortest_distance_across_A": 0.09}, "definitions": {"work_of_separation_J_per_m2": "The energy to part the interface into two relaxed slabs, with the film still strained.", "shortest_distance_across_A": "The shortest distance between an atom of the substrate and one of the film.", "contact_potential_eV": "The film's work function less the substrate's, on the bare faces that join.", "standard_errors": "Rough allowances for tied endings, a field in a slab, charge in r²SCAN's bands or a semimetal's gap on the k-mesh. They aren't statistical, and leave out the method's own error."}, "search": ["the learned potential PET-MAD, with D3's dispersion, relaxed 30 placings of 3 pairs of endings, and has a work of separation of 2.23 J/m² for this one", "Ir₃Ge₇ ends, before relaxing and in one cell of its face, in IrGe₄, Ir₄Ge₄ at 1.5 Å, IrGe₄ at 2.9 Å"], "other_endings": ["in the same DFT with Ir₃Ge₇ ending in Ge₂, IrGe₄ at 0.7 Å, Ir₄Ge₄ at 2.2 Å, which ranks 0.03 J/m² behind: contact potential −0.33 eV and work of separation 2.01 J/m², with a bare work function of 4.81 eV for Ir₃Ge₇ and Ge–Au nearest across (its joined cell's furthest atom, of Ge, moved 0.93 Å; less sure, for a rearranged bare slab and the start of a reaction or of mixing)", "in the same DFT with Ir₃Ge₇ ending in Ge, IrGe₄ at 0.7 Å, Ir₄Ge₄ at 2.2 Å (the cut goes through a plane of Ge₂, and leaves it partly filled, with Ge), which ranks 0.19 J/m² behind: contact potential −0.56 eV and work of separation 2.01 J/m², with a bare work function of 4.57 eV for Ir₃Ge₇ and Ge–Au nearest across (its joined cell's furthest atom, of Ge, moved 1.14 Å; less sure, for a rearranged bare slab)", "another pair of endings ties with the first, in this ranking or in the potential's alone, so its values could have come first"], "bonding": "shortest distance across 2.60 Å (Ge–Au, the film's atom first); contacts within 1.17 times their covalent radii and 0.7 Å of both atoms' shortest: Ge–Au 21.0 per nm² at 2.60–2.79 Å, Ir–Au 10.5 per nm² at 2.75–3.15 Å", "structure": {"cell_A": [[8.722, 0.0, 0.0], [0.0, 8.722, 0.0], [0.0, 0.0, 38.4]], "symbols": "Au Au Au Au Au Au Au Au Au Au Au Au Au Au Au Au Au Au Au Au Au Au Au Au Au Au Au Au Au Au Au Au Au Au Au Au Au Au Au Au Au Au Au Au Au Au Au Au Au Au Au Au Au Au Ge Ge Ge Ge Ge Ge Ir Ir Ir Ir Ir Ge Ge Ge Ge Ir Ge Ge Ge Ge Ge Ge Ge Ge Ge Ge Ir Ir Ir Ir Ir Ge Ge Ge Ge Ir Ge Ge Ge Ge Ge Ge Ge Ge Ge Ge Ir Ir Ir Ir Ir Ge Ge Ge Ge Ir Ge Ge Ge Ge", "substrate_atoms": 54, "positions_from_the_learned_potential_A": [[1.46, 1.45, 6.98], [0.0, 8.71, 9.02], [1.46, 1.46, 11.08], [0.01, 0.01, 13.15], [1.46, 1.46, 15.21], [8.72, 0.01, 17.24], [1.46, 4.35, 6.98], [0.0, 2.9, 9.02], [1.46, 4.36, 11.08], [0.01, 2.91, 13.15], [1.46, 4.39, 15.18], [8.72, 2.92, 17.25], [1.46, 7.26, 6.98], [0.0, 5.81, 9.02], [1.46, 7.27, 11.08], [8.71, 5.82, 13.13], [1.46, 7.26, 15.17], [0.07, 5.82, 17.29], [4.36, 1.45, 6.98], [2.91, 8.71, 9.02], [4.37, 1.46, 11.08], [2.91, 0.01, 13.15], [4.38, 1.46, 15.18], [2.91, 0.0, 17.24], [4.36, 4.35, 6.98], [2.91, 2.9, 9.02], [4.37, 4.36, 11.08], [2.91, 2.91, 13.15], [4.37, 4.38, 15.23], [2.91, 2.92, 17.24], [4.36, 7.26, 6.98], [2.91, 5.81, 9.02], [4.37, 7.27, 11.08], [2.93, 5.82, 13.13], [4.37, 7.27, 15.23], [2.83, 5.82, 17.29], [7.27, 1.45, 6.98], [5.82, 8.71, 9.02], [7.28, 1.46, 11.08], [5.82, 8.71, 13.13], [7.26, 1.46, 15.18], [5.81, 0.08, 17.29], [7.27, 4.35, 6.98], [5.82, 2.9, 9.02], [7.28, 4.36, 11.08], [5.82, 2.93, 13.13], [7.26, 4.38, 15.23], [5.82, 2.83, 17.29], [7.27, 7.26, 6.98], [5.82, 5.81, 9.02], [7.28, 7.27, 11.08], [5.82, 5.82, 13.18], [7.26, 7.27, 15.23], [5.82, 5.82, 17.51], [1.44, 5.77, 31.42], [5.79, 1.45, 31.42], [4.44, 4.45, 30.56], [7.18, 7.18, 30.55], [4.46, 7.17, 30.55], [7.17, 4.46, 30.55], [1.45, 1.44, 29.95], [0.04, 5.81, 28.98], [2.87, 5.81, 28.99], [5.81, 0.04, 28.98], [5.81, 2.87, 28.99], [7.76, 1.44, 29.8], [3.85, 1.44, 29.75], [1.45, 3.84, 29.73], [1.45, 7.76, 29.83], [1.46, 1.47, 27.48], [7.3, 7.3, 27.64], [4.33, 4.33, 27.64], [7.3, 4.33, 27.65], [4.33, 7.3, 27.65], [5.82, 1.45, 26.91], [1.45, 5.82, 26.91], [0.02, 0.02, 26.18], [2.9, 2.9, 26.17], [0.01, 2.9, 26.18], [2.9, 0.02, 26.18], [5.82, 5.82, 26.11], [4.42, 1.47, 24.74], [7.21, 1.46, 24.74], [1.45, 4.43, 24.74], [1.46, 7.22, 24.74], [3.63, 5.82, 24.74], [8.0, 5.81, 24.74], [5.82, 8.01, 24.74], [5.81, 3.65, 24.74], [5.82, 5.83, 23.35], [2.89, 2.9, 23.29], [0.02, 0.02, 23.29], [2.89, 0.02, 23.29], [0.01, 2.9, 23.29], [1.46, 5.82, 22.57], [5.82, 1.46, 22.57], [4.36, 4.37, 21.88], [7.27, 7.28, 21.88], [4.36, 7.28, 21.88], [7.27, 4.36, 21.88], [1.45, 1.46, 21.81], [0.04, 5.82, 20.49], [2.87, 5.82, 20.49], [5.81, 0.05, 20.49], [5.82, 2.88, 20.49], [7.96, 1.46, 20.27], [3.67, 1.46, 20.26], [1.45, 3.68, 20.26], [1.45, 7.97, 20.27], [1.45, 1.46, 19.09], [7.41, 7.42, 19.04], [4.23, 4.23, 19.03], [7.39, 4.25, 19.03], [4.23, 7.41, 19.03]], "relaxed_positions_A": [[1.46, 1.45, 6.98], [0.0, 8.71, 9.02], [1.46, 1.46, 11.08], [0.0, 0.0, 13.13], [1.46, 1.46, 15.16], [8.71, -0.01, 17.16], [1.46, 4.35, 6.98], [0.0, 2.9, 9.02], [1.46, 4.36, 11.08], [0.0, 2.92, 13.13], [1.46, 4.39, 15.17], [8.71, 2.94, 17.17], [1.46, 7.26, 6.98], [0.0, 5.81, 9.02], [1.46, 7.27, 11.08], [8.72, 5.82, 13.12], [1.46, 7.25, 15.16], [0.06, 5.82, 17.29], [4.36, 1.45, 6.98], [2.91, 8.71, 9.02], [4.37, 1.46, 11.08], [2.92, 0.0, 13.13], [4.39, 1.46, 15.17], [2.93, -0.01, 17.17], [4.36, 4.35, 6.98], [2.91, 2.9, 9.02], [4.37, 4.36, 11.08], [2.92, 2.92, 13.13], [4.39, 4.39, 15.19], [2.93, 2.93, 17.17], [4.36, 7.26, 6.98], [2.91, 5.81, 9.02], [4.37, 7.27, 11.08], [2.92, 5.82, 13.12], [4.39, 7.25, 15.2], [2.84, 5.82, 17.29], [7.27, 1.45, 6.98], [5.82, 8.71, 9.02], [7.28, 1.46, 11.08], [5.82, 8.72, 13.12], [7.25, 1.46, 15.17], [5.82, 0.06, 17.3], [7.27, 4.35, 6.98], [5.82, 2.9, 9.02], [7.28, 4.36, 11.08], [5.82, 2.92, 13.12], [7.25, 4.39, 15.2], [5.82, 2.85, 17.3], [7.27, 7.26, 6.98], [5.82, 5.81, 9.02], [7.28, 7.27, 11.08], [5.82, 5.82, 13.14], [7.25, 7.25, 15.19], [5.82, 5.82, 17.49], [1.44, 5.76, 31.38], [5.79, 1.45, 31.38], [4.44, 4.45, 30.52], [7.18, 7.18, 30.51], [4.46, 7.17, 30.51], [7.17, 4.45, 30.51], [1.45, 1.43, 29.91], [0.04, 5.81, 28.94], [2.87, 5.81, 28.95], [5.81, 0.04, 28.94], [5.81, 2.87, 28.95], [7.76, 1.44, 29.76], [3.85, 1.44, 29.71], [1.45, 3.84, 29.69], [1.45, 7.75, 29.79], [1.46, 1.47, 27.44], [7.3, 7.3, 27.61], [4.33, 4.33, 27.61], [7.3, 4.33, 27.61], [4.33, 7.3, 27.61], [5.82, 1.45, 26.88], [1.45, 5.82, 26.87], [0.02, 0.02, 26.14], [2.9, 2.9, 26.13], [0.01, 2.9, 26.14], [2.9, 0.02, 26.14], [5.82, 5.82, 26.08], [4.42, 1.47, 24.7], [7.21, 1.46, 24.7], [1.45, 4.42, 24.7], [1.46, 7.22, 24.7], [3.63, 5.82, 24.7], [8.0, 5.81, 24.7], [5.82, 8.01, 24.7], [5.81, 3.64, 24.7], [5.82, 5.82, 23.32], [2.89, 2.9, 23.24], [0.02, 0.02, 23.25], [2.89, 0.03, 23.25], [0.02, 2.89, 23.24], [1.46, 5.82, 22.54], [5.82, 1.46, 22.54], [4.36, 4.37, 21.84], [7.27, 7.27, 21.84], [4.36, 7.28, 21.84], [7.27, 4.37, 21.84], [1.45, 1.46, 21.72], [0.06, 5.82, 20.45], [2.86, 5.82, 20.45], [5.82, 0.06, 20.45], [5.82, 2.86, 20.45], [7.99, 1.46, 20.23], [3.64, 1.46, 20.22], [1.45, 3.65, 20.22], [1.46, 8.0, 20.23], [1.46, 1.46, 18.96], [7.45, 7.45, 19.05], [4.2, 4.2, 19.05], [7.43, 4.21, 19.05], [4.2, 7.44, 19.05]], "largest_force_eV_per_A": 0.037}, "run_times": ["structure search with the learned potential PET-MAD and D3 (114 atoms): 287 s on 16 vCPUs (AMD EPYC).", "r²SCAN+rVV10 relaxation of a slab in our DFT code, 7 runs (54 to 114 atoms): 59 to 398 s each on 16 vCPUs (AMD EPYC, Intel Xeon).", "r²SCAN+rVV10 single point of a slab in our DFT code, 7 runs (54 to 114 atoms): 63 to 460 s each on 16 vCPUs (AMD EPYC)."]}